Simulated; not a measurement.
{"material": "amorphous SiO₂/largely crystalline HfO₂ with an oxide layer of 50% Cs and 50% Hg", "family": "dipole layers between amorphous silica and largely crystalline hafnia", "design": {"dopant": "Hg", "codopant": "Cs", "share": 50}, "added_cations_1e14_per_cm2": {"Cs": 3.63, "Hg": 3.63}, "method": "Learned potentials made this structure. NEP89 quenched the two films, and PET-MAD relaxed them, and then, with every mass set to 25 u, melted the middle of the stack at 5000 K, held it at 3200 K for 4.5 ps, cooled it to 1400 K in 9 ps and then to 100 K, and relaxed it. r²SCAN at 500 eV (PAW, Γ point, dipole correction) then relaxed it for up to 12 steps, towards 0.12 eV/Å. Atoms tagged 0 stayed where the potentials put them, and those tagged 2 moved as one body. The undoped stacks' and crystalline oxides' values were calculated beforehand in the DFT code, with the same PAW files. A threshold shift is the vacuum step of a blank, which is the same stack with a layer of HfO₂, less this stack's.", "check_against_measurements": "This method missed its check: for six elements, differences between mean shifts were 0.32 V off, where 0.25 was allowed and predicting no change gives 0.44. That supports a large change's direction, and not its size. The other quantities are unchecked. No measured shift was compared for Cs. No measured shift was compared for Hg.", "limits": "There is no silicon channel, gate metal or fixed charge, and the layer was put at the interface by hand. The potentials have no explicit long-range electrostatics. PET-MAD's energies favour large dipoles more than r²SCAN's do, so it probably exaggerates differences between layers. The slab's free faces can set its gap. The melt's height is fixed by an assumed volume for each oxide, which the added thickness mostly repeats.", "note": "This is one small glass. Its step scatters from glass to glass by 0.6 to 1.2 V, depending on the layer, so only the mean of many is a prediction. A state's shares are as the DFT code divides it among the atoms, and another division would give other shares.", "zero_of_the_shifts": "The blank only adds HfO₂ to HfO₂, which should shift nothing, yet its vacuum step lies 0.26 ± 0.05 V from that of the stack with no layer, for an unknown cause. So the zero of these shifts is unsure by about that much, and those from the blank were mostly more negative than the measured ones.", "threshold_shift_of_all_cells_V": {"mean": -1.656, "standard_error": 0.107, "cells": 99, "mean_from_the_stack_with_no_layer": -1.392}, "r2SCAN": {"vacuum_step_hafnia_less_silica_eV": -0.421, "slab_gap_eV": 3.402, "highest_filled_state_shares": {"O": 0.95, "Si": 0.0, "Hf": 0.04, "Cs": 0.01, "Hg": 0.0}, "lowest_empty_state_shares": {"O": 0.48, "Si": 0.04, "Hf": 0.04, "Cs": 0.05, "Hg": 0.39}, "threshold_shift_V": -1.254, "largest_force_left_eV_per_angstrom": 0.19, "dopants": {"Cs": {"effective_coordination_number": 5.64, "oxygen_bond_angstrom": 3.138, "share_of_its_oxygens_on_Si": 0.67, "share_of_its_oxygens_on_Hf": 0.38}, "Hg": {"effective_coordination_number": 1.64, "oxygen_bond_angstrom": 2.063, "share_of_its_oxygens_on_Si": 0.57, "share_of_its_oxygens_on_Hf": 0.43}}, "Si_O_Si_bridges": 42, "oxygens_on_one_Si": 12, "O_O_bonds": 1}, "structure_from_the_learned_potentials": {"cell_angstrom": [10.5, 10.5, 30.0], "elements": "O O O Si O O O Si Si Si O O O O Si O O O O O O O O O O Si Si O O O Si Si O Si O O Si O O O Si Si Si O Si O O Si O O O O O O O O Si O Si O O Si Si O Si O Si Si O Si O O O Hf O O Hf O O Hf O O O Hf O O Hf Hf Hf O O Hf Hf O O O Hf Hf O O O O O O O Hf O Hf Hf Hf O O O O O O O Hf O O Hf O O Hf O Hf O O O Hf Hf O Hf O O O O O O O O Hf Hf O Cs O Cs Hg O O Cs O Hg Hg Hg O O Cs", "tags": "10011101101011011000001010011010111000100000101001110010001011000011011122122111111212222111221121222212211112121222111122112111111121211222212111111111111111", "positions_angstrom": [[6.071, 2.899, 9.506], [8.244, 7.063, 5.233], [1.873, 1.411, 7.052], [3.323, 3.816, 12.304], [3.218, 5.481, 12.501], [2.515, 6.204, 10.16], [1.326, 9.439, 7.321], [6.732, 5.727, 11.044], [9.844, 2.671, 9.667], [7.905, 9.722, 8.528], [9.726, 2.26, 19.587], [9.821, 8.393, 6.511], [7.471, 6.623, 12.149], [1.862, 3.074, 12.33], [4.308, 3.884, 6.441], [2.345, 0.355, 11.907], [8.828, 4.626, 17.861], [9.495, 9.501, 8.858], [7.973, 9.884, 5.317], [5.726, 4.216, 5.718], [7.394, 2.097, 5.585], [3.8, 10.243, 7.546], [0.043, 1.128, 12.942], [7.485, 3.846, 7.634], [7.387, 5.783, 9.525], [7.238, 3.66, 6.021], [0.405, 1.994, 6.801], [0.594, 2.067, 10.482], [7.054, 2.926, 18.882], [1.698, 5.361, 7.788], [6.364, 10.328, 11.344], [2.68, 9.256, 8.169], [3.939, 3.7, 10.786], [3.226, 9.71, 11.143], [8.477, 2.164, 10.379], [7.784, 0.582, 7.647], [1.443, 4.853, 6.257], [3.001, 4.612, 5.747], [4.085, 3.146, 13.56], [8.394, 4.509, 5.243], [8.338, 4.94, 8.492], [3.43, 1.327, 7.442], [1.965, 6.646, 8.727], [0.536, 7.417, 8.784], [6.996, 2.675, 10.798], [4.382, 4.26, 8.045], [9.508, 4.267, 9.454], [0.031, 8.687, 7.914], [7.431, 8.528, 7.49], [2.437, 9.597, 9.729], [4.777, 10.063, 11.044], [6.428, 1.445, 11.655], [0.649, 3.451, 6.164], [0.347, 5.81, 5.454], [7.115, 9.88, 9.915], [4.195, 2.248, 6.354], [9.213, 5.822, 5.769], [9.158, 5.789, 7.396], [9.533, 0.668, 19.371], [9.852, 1.128, 5.921], [7.637, 7.367, 18.255], [1.16, 1.598, 11.959], [8.248, 0.815, 6.093], [3.086, 7.684, 8.108], [8.273, 8.459, 6.074], [10.147, 2.132, 8.197], [3.602, 6.552, 11.316], [4.518, 3.26, 9.34], [3.798, 1.894, 8.914], [7.362, 3.901, 17.584], [3.259, 8.126, 11.762], [5.161, 6.279, 10.916], [9.362, 0.996, 22.492], [5.438, 9.833, 23.192], [5.09, 7.722, 18.822], [4.164, 2.69, 24.39], [5.637, 6.153, 22.88], [2.365, 6.31, 21.581], [9.715, 7.915, 22.086], [1.026, 2.338, 17.788], [10.317, 0.468, 17.942], [3.884, 6.196, 16.556], [8.018, 0.161, 19.251], [3.058, 7.716, 24.136], [7.33, 3.133, 16.169], [1.27, 4.366, 22.697], [5.531, 2.62, 22.85], [7.991, 0.953, 24.028], [0.6, 6.362, 22.68], [6.155, 9.218, 21.064], [7.653, 6.231, 15.879], [5.739, 4.228, 19.891], [2.817, 4.369, 23.999], [3.618, 9.671, 24.585], [9.135, 3.704, 22.101], [7.375, 6.92, 21.899], [0.199, 2.564, 22.957], [1.227, 9.465, 18.588], [6.237, 8.102, 23.681], [7.086, 5.941, 24.377], [4.024, 4.273, 22.354], [6.552, 4.339, 22.473], [1.757, 2.535, 21.153], [8.952, 9.474, 23.99], [1.363, 8.311, 23.227], [6.795, 7.367, 20.034], [0.067, 5.507, 20.77], [3.537, 7.467, 20.378], [2.017, 4.558, 20.583], [8.212, 7.575, 23.551], [10.456, 8.019, 18.146], [9.36, 2.623, 24.509], [0.872, 4.13, 18.842], [1.686, 2.699, 24.562], [1.788, 6.124, 24.441], [1.342, 0.707, 23.021], [4.735, 0.447, 19.33], [9.277, 4.233, 20.035], [5.497, 2.386, 20.814], [0.91, 1.827, 15.873], [10.449, 9.803, 22.428], [4.091, 7.743, 22.478], [10.414, 10.217, 20.375], [3.393, 1.714, 20.279], [6.375, 0.01, 24.767], [5.691, 6.928, 17.017], [6.052, 4.917, 17.828], [0.613, 5.892, 16.442], [5.232, 6.096, 20.719], [2.284, 5.338, 17.361], [6.399, 0.54, 20.269], [2.582, 3.452, 17.013], [8.124, 4.267, 23.875], [7.039, 9.59, 12.558], [6.655, 0.892, 22.463], [3.693, 3.604, 19.617], [2.436, 9.228, 17.077], [6.885, 2.706, 24.358], [9.516, 5.999, 23.887], [4.041, 0.894, 22.514], [4.242, 5.981, 24.399], [9.369, 6.639, 17.229], [2.917, 1.089, 24.16], [2.692, 6.086, 19.173], [9.732, 8.768, 11.767], [7.546, 5.254, 20.049], [8.958, 0.23, 15.162], [6.443, 7.68, 13.715], [2.42, 9.024, 20.121], [5.615, 8.216, 15.526], [2.345, 7.834, 14.627], [8.571, 7.357, 15.506], [5.68, 1.801, 16.184], [2.552, 2.39, 14.791], [3.965, 0.007, 16.69], [6.943, 4.14, 11.547], [2.207, 1.1, 18.777], [9.19, 4.267, 13.916]]}, "structure_after_r2SCAN": {"cell_angstrom": [10.5, 10.5, 30.0], "elements": "O O O Si O O O Si Si Si O O O O Si O O O O O O O O O O Si Si O O O Si Si O Si O O Si O O O Si Si Si O Si O O Si O O O O O O O O Si O Si O O Si Si O Si O Si Si O Si O O O Hf O O Hf O O Hf O O O Hf O O Hf Hf Hf O O Hf Hf O O O Hf Hf O O O O O O O Hf O Hf Hf Hf O O O O O O O Hf O O Hf O O Hf O Hf O O O Hf Hf O Hf O O O O O O O O Hf Hf O Cs O Cs Hg O O Cs O Hg Hg Hg O O Cs", "tags": "10011101101011011000001010011010111000100000101001110010001011000011011122122111111212222111221121222212211112121222111122112111111121211222212111111111111111", "positions_angstrom": [[6.093, 2.808, 9.501], [8.244, 7.063, 5.233], [1.873, 1.411, 7.052], [3.463, 3.903, 12.24], [3.249, 5.54, 12.476], [2.576, 6.231, 10.144], [1.326, 9.439, 7.321], [6.793, 5.708, 11.05], [9.863, 2.684, 9.674], [7.905, 9.722, 8.528], [11.467, 2.074, 19.735], [9.821, 8.393, 6.511], [7.719, 6.543, 12.061], [2.054, 3.095, 12.356], [4.308, 3.884, 6.441], [2.355, 0.389, 11.881], [10.529, 4.453, 18.059], [9.495, 9.501, 8.858], [7.973, 9.884, 5.317], [5.726, 4.216, 5.718], [7.394, 2.097, 5.585], [3.8, 10.243, 7.546], [0.169, 1.285, 13.048], [7.485, 3.846, 7.634], [7.37, 5.77, 9.504], [7.238, 3.66, 6.021], [0.405, 1.994, 6.801], [0.618, 2.156, 10.543], [8.791, 2.769, 19.128], [1.698, 5.361, 7.788], [6.312, 10.259, 11.331], [2.68, 9.256, 8.169], [3.993, 3.802, 10.703], [3.218, 9.741, 11.111], [8.508, 2.154, 10.387], [7.784, 0.582, 7.647], [1.443, 4.853, 6.257], [3.001, 4.612, 5.747], [4.454, 3.331, 13.366], [8.394, 4.509, 5.243], [8.338, 4.94, 8.492], [3.43, 1.327, 7.442], [1.965, 6.646, 8.727], [0.536, 7.417, 8.784], [7.009, 2.622, 10.813], [4.382, 4.26, 8.045], [9.511, 4.272, 9.448], [0.031, 8.687, 7.914], [7.431, 8.528, 7.49], [2.394, 9.605, 9.718], [4.737, 10.155, 10.897], [6.497, 1.368, 11.674], [0.649, 3.451, 6.164], [0.347, 5.81, 5.454], [7.127, 9.863, 9.916], [4.195, 2.248, 6.354], [9.213, 5.822, 5.769], [9.158, 5.789, 7.396], [11.234, 0.472, 19.581], [9.852, 1.128, 5.921], [9.35, 7.192, 18.434], [1.259, 1.681, 12.002], [8.248, 0.815, 6.093], [3.086, 7.684, 8.108], [8.273, 8.459, 6.074], [10.147, 2.132, 8.197], [3.655, 6.612, 11.306], [4.563, 3.243, 9.312], [3.798, 1.894, 8.914], [9.053, 3.749, 17.827], [3.295, 8.177, 11.742], [5.246, 6.342, 11.004], [11.088, 0.822, 22.699], [7.165, 9.658, 23.4], [6.808, 7.537, 19.026], [5.891, 2.516, 24.598], [7.364, 5.979, 23.087], [4.093, 6.14, 21.796], [11.441, 7.746, 22.29], [2.602, 2.182, 18.039], [12.003, 0.224, 18.158], [5.597, 5.937, 16.755], [9.71, 0.0, 19.462], [4.784, 7.541, 24.344], [8.915, 3.002, 16.408], [2.996, 4.192, 22.904], [7.258, 2.445, 23.057], [9.718, 0.779, 24.236], [2.327, 6.188, 22.887], [7.858, 9.042, 21.26], [9.241, 6.043, 16.079], [7.452, 4.057, 20.154], [4.544, 4.194, 24.207], [5.345, 9.496, 24.792], [10.854, 3.505, 22.288], [9.095, 6.757, 22.101], [1.926, 2.39, 23.164], [2.881, 9.228, 18.782], [7.964, 7.927, 23.889], [8.813, 5.766, 24.585], [5.75, 4.099, 22.562], [8.279, 4.164, 22.68], [3.478, 2.366, 21.344], [10.678, 9.3, 24.198], [3.09, 8.136, 23.434], [8.53, 7.193, 20.23], [1.788, 5.327, 20.99], [5.261, 7.287, 20.578], [3.746, 4.398, 20.795], [9.939, 7.4, 23.759], [12.12, 7.789, 18.336], [11.087, 2.448, 24.717], [2.578, 3.968, 19.062], [3.413, 2.524, 24.77], [3.515, 5.95, 24.648], [3.068, 0.533, 23.229], [6.447, 0.278, 19.511], [10.999, 4.068, 20.253], [7.2, 2.208, 21.025], [1.962, 1.894, 16.172], [12.176, 9.629, 22.636], [5.818, 7.569, 22.686], [12.109, 10.028, 20.584], [5.081, 1.542, 20.42], [8.102, -0.164, 24.975], [7.374, 6.737, 17.236], [7.751, 4.762, 18.102], [2.35, 5.715, 16.658], [6.963, 5.927, 20.923], [3.984, 5.087, 17.572], [8.089, 0.372, 20.482], [4.141, 3.181, 17.13], [9.85, 4.092, 24.083], [6.792, 9.373, 12.525], [8.381, 0.717, 22.671], [5.415, 3.43, 19.77], [4.004, 9.082, 17.199], [8.612, 2.531, 24.566], [11.243, 5.825, 24.095], [5.768, 0.719, 22.722], [5.969, 5.807, 24.606], [11.051, 6.426, 17.36], [4.644, 0.915, 24.368], [4.422, 5.895, 19.376], [9.754, 9.161, 11.848], [9.284, 5.091, 20.267], [10.288, -0.028, 15.748], [7.34, 7.438, 13.867], [4.121, 8.819, 20.287], [7.223, 8.082, 15.766], [3.904, 7.629, 14.824], [10.195, 7.115, 15.648], [7.212, 1.74, 16.503], [3.277, 2.564, 14.842], [5.504, -0.074, 16.894], [6.931, 4.11, 11.518], [3.872, 0.93, 18.954], [9.71, 4.13, 13.742]]}, "run_times": ["melt and quench of 2 cells with the learned potential PET-MAD, 64 runs (158 atoms): 2,548 to 8,130 s each on 4 vCPUs (AMD EPYC, Intel Xeon).", "r²SCAN relaxation, 119 runs (158 atoms): 164 to 1,508 s each on 16 vCPUs (AMD EPYC, Intel Xeon).", "HSE06 single point, 3 runs (158 atoms): 474 to 675 s each on 16 vCPUs (AMD EPYC)."]}